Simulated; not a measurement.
{"formula": "Li", "space_group": "R-3m", "property": "plasma frequency and Fermi velocity", "method": {"name": "r²SCAN", "program": "The DFT code and BoltzTraP2 26.3.1", "known_error": "In our tests on 28 metals, its plasma frequencies missed the measured ones by 13% in the median and were mostly too high, most of all in the magnets Fe and FeSn, at 1.7 and 2.6 times the measured."}, "notes": ["BoltzTraP2 interpolated the bands from 362 irreducible k-points. The sums over the Fermi surface are at 300 K, without spin–orbit coupling. The plasma frequency is Drude's, unscreened. All electrons are taken to have one mean free path λ, which isn't calculated. Correlations that make electrons heavier are left out."], "values": {"plasma_frequency_eV": 6.82, "rms_fermi_velocity_1e5_m_per_s": 8.94, "resistivity_times_mean_free_path_1e-16_ohm_m2": 9.81, "lowest_plasma_frequency_eV": 6.69, "highest_plasma_frequency_eV": 7.07, "resistivity_times_mean_free_path_along_best_axis_1e-16_ohm_m2": 9.7, "resistivity_times_mean_free_path_along_worst_axis_1e-16_ohm_m2": 9.86}, "measured": ["Measured on Li (Im-3m): plasma energy 6.4 eV (by fitting optical data).", "Measured on Li (Im-3m): plasma energy 6.4 eV (Drude fit to optical data)."], "structure": {"cell": {"a": 3.101, "c": 22.677}, "sites": [["Li", "3a", 0, 0, 0], ["Li", "6c", 0, 0, 0.2222]], "relaxed_in": "r²SCAN", "starting_structure": "a measured one from the Crystallography Open Database"}, "ground_state": {"method": "r²SCAN", "program": "dft", "energy_above_hull_meV_per_atom": 0, "magnetic_order": "none"}, "notes_on_the_results": {"notes": ["The plasma frequency is 6.69 eV in the ab plane and 7.07 along c, with a root mean square of 6.82. On their own k-mesh, these sums have 0.47 states per eV and atom at the Fermi level.", "The resistivity times λ is 9.86 × 10⁻¹⁶ Ω m² in the ab plane and 9.70 along c, with a harmonic mean of 9.81."]}, "run_times": {"this_property": ["r²SCAN single point with band energies, 3 runs (3 atoms, 784 k-points): from 7 s (bands at 130 k-points) to 7 s (bands at 320 k-points) on 4 vCPUs (AMD EPYC), summing to 21 s.", "BoltzTraP2, band interpolation and Boltzmann transport, 2 runs (3 atoms, 3 bands): 8 s (130 irreducible k-points) and 8 s (362 irreducible k-points) on 4 vCPUs (AMD EPYC).", "Together these used 2.5 vCPU-minutes."]}}